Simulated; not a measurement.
{"formula": "BiSe2", "space_group": "C2/m", "property": "quasiparticle band gap", "method": {"name": "G₀W₀ from r²SCAN, without phonons or spin–orbit coupling, but for the values that name the coupling", "program": "dft", "known_error": "In our tests on nine simple compounds of Tl, Pb or Bi, G₀W₀ from r²SCAN was 0.3 eV too wide on average with spin–orbit coupling."}, "notes": ["For the gap with spin–orbit coupling, each band edge is moved as the coupling moves it in r²SCAN.", "The DFT code gives the quasiparticle levels, and our own scripts extrapolate them in plane waves and k-points and interpolate them onto a denser mesh of k-points.", "Coordinates of k are in the reciprocal axes of the conventional cell.", "The remaining notes are on the crystal's structure and ground state.", "A crystal with this formula and space group has been made, but this one began from another, predicted structure, and needn't have the same arrangement of atoms.", "The ground state's two gaps alone don't show whether spin–orbit coupling has inverted the bands."], "caution": "The crystal's structure or ground state is in some doubt; see the notes after the results.", "values": {"band_gap_eV": 0.82, "gap_type": "direct", "valence_top_at": "near k = (1, 0.37, −0.5)", "conduction_bottom_at": "near k = (1, 0.37, −0.5)", "least_direct_gap_eV": 0.82, "numerical_error_eV": 0.06, "quasiparticle_weight_at_valence_top": 0.75, "quasiparticle_weight_at_conduction_bottom": 0.78, "gap_between_the_same_states_in_r²SCAN_eV": 0.53, "gap_between_the_same_states_with_bare_exchange_eV": 4.7, "band_gap_with_spin_orbit_eV": 0.5, "gap_type_with_spin_orbit": "indirect", "conduction_bottom_with_spin_orbit_at": "zone-boundary point k = (1, 0, −0.5)", "least_direct_gap_with_spin_orbit_eV": 0.73}, "structure": {"cell": {"a": 10.944, "b": 4.174, "c": 9.276, "beta": 127.7}, "sites": [["Bi", "4i", 0.0419, 0, 0.3251], ["Se", "4i", 0.3126, 0, 0.3795], ["Se", "4i", 0.4181, 0, 0.0426]], "relaxed_in": "r²SCAN+rVV10", "starting_structure": "a calculated one from the Alexandria database"}, "ground_state": {"method": "r²SCAN+rVV10", "program": "dft", "energy_above_hull_meV_per_atom": 41, "band_gap_eV": 0.51, "band_gap_with_spin_orbit_eV": 0.15, "magnetic_order": "none"}, "notes_on_the_results": {"notes": ["G₀W₀ starts from r²SCAN without rVV10, whose gap on this structure is 0.53 eV.", "On 96 k-points, with the screening and the empty bands cut off at 100 eV, G₀W₀'s gap is an unconverged 0.76 eV. Extrapolating the mesh, from 48 and 96 points, changes that by −0.02 eV. Extrapolating the basis, by runs with harder PAW files and cutoffs of up to 260 eV on a coarser mesh, and by a remainder that is fitted to higher cutoffs in small cells, changes it by +0.08 eV. An edge lies between the mesh's points, where the correction is interpolated. The numerical error is about ±0.06 eV, mostly from the basis.", "With the coupling, r²SCAN's least direct gap is 0.45 eV. Its bands are taken not to be inverted, since the states on the gap's two sides don't exchange their weights on the elements.", "The remaining notes are on the crystal's structure and ground state.", "Another structure of this formula, one from the Materials Project in space group C2/m too but with its atoms arranged differently, lies 26 meV per atom below the crystal."]}, "run_times": {"this_property": ["G₀W₀@r²SCAN quasiparticle energies with their ground state, 2 runs (6 atoms, 428 bands, 100 eV screening cutoff): 15 s (48 k-points) and 30 s (96 k-points) on 16 vCPUs (Intel Xeon).", "G₀W₀@r²SCAN quasiparticle energies with their ground state, 4 runs (6 atoms, 4 k-points): from 9 s (428 bands, 100 eV screening cutoff) to 59 s (1,651 bands, 260 eV screening cutoff) on 4 vCPUs (Intel Xeon), summing to 97 s.", "r²SCAN+rVV10 single point with band energies, 2 runs (6 atoms, 160 k-points): 12 s (bands at 4 k-points) and 16 s (bands at 27 k-points) on 4 vCPUs (Intel Xeon).", "r²SCAN single point, 2 runs (6 atoms): 7 s (72 k-points) and 15 s (240 k-points) on 4 vCPUs (AMD EPYC).", "r²SCAN single point with band energies (6 atoms, 160 k-points, bands at 226 k-points): 12 s on 16 vCPUs (AMD EPYC).", "r²SCAN single point with band energies, 2 runs (6 atoms, 160 k-points): 14 s (bands at 60 k-points) and 18 s (bands at 101 k-points) on 4 vCPUs (AMD EPYC).", "r²SCAN+SOC single point with band energies, 2 runs (6 atoms, 108 k-points): 11 s (bands at 9 k-points) and 18 s (with a search for the band edges over many further k-points) on 16 vCPUs (Intel Xeon).", "r²SCAN single point with band energies, 2 runs (6 atoms): 10 s (108 k-points, bands at 9 k-points) and 14 s (160 k-points, bands at 4 k-points) on 4 vCPUs (Intel Xeon).", "Together these used 36 vCPU-minutes."]}}